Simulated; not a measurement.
{"fragment": "SiCl2", "formula": "SiCl2", "face": "Rh(111)", "about": "Part of a network of reactions for the thermal atomic layer deposition of Rh on itself. The slab was cut from the crystal at rev-vdW-DF2's lattice (a = 3.811 Å), and is 6.6 Å thick, with its lowest 50% of atoms held. In rev-vdW-DF2's tests of this slab with Cl, CO and an adatom, a finer k-mesh than the energies' moved an energy of adsorption by up to 0.01 eV (0.6%), a wider cell (where the site was the same) by 0.04 eV (2.1%), and more held layers by 0.06 eV (3.0%), where the percentages are of those energies' mean size. The clean slab has no moment in rev-vdW-DF2, but r²SCAN+rVV10 has a magnetic state that is 3 meV an atom lower, which isn't used.", "method": "Plane-wave PAW DFT. rev-vdW-DF2 made the structures and vibrations, from starts that learned potentials proposed, and r²SCAN+rVV10, optB88-vdW and RPBE are single points on those structures. optB88-vdW is close kin to rev-vdW-DF2, so their agreement shows little, and RPBE has no dispersion, so it binds large fragments too weakly. A star marks what is adsorbed. Each fragment is alone in its cell on a clean face, where a film that grows is crowded and rough. Energies are electronic, with no zero-point energy unless they say so. The slab is Rh64, with its lowest 32 atoms held, in a cell of 1.01 nm² by 22.5 Å, with a dipole correction. Its k-mesh is 2×2 shifted for structures and 3×3 shifted for energies, which are extrapolated from a Gaussian smearing of 0.2 eV. Each energy had a search for lower electronic states. rev-vdW-DF2's also tested for a magnet, and the other methods have spin only where it found one. Free molecules and solids were relaxed in rev-vdW-DF2 too, in cells and meshes of their own, and each method has one cutoff for them and the slab. Atoms count as bonded within 1.22 times the sum of their covalent radii plus 0.1 Å, and hollows of different stacking aren't told apart. Wavenumbers are with the slab held still, so by the reduced mass the stretch of a bond to one of its atoms is too low, by up to about half where that atom is much the lighter.", "search": "The learned potential PET-MAD relaxed 112 starts, which were made by docking it at random sites. It then tried 64 changes to the lowest. Another learned potential relaxed 144 more starts. DFT relaxed 5 of the proposed structures.", "known_errors": ["Against 9 binding energies of H, O and small molecules on Ru, Rh and Ir, derived from measurements, the mean absolute error was 0.33 eV (29% of the mean size) in rev-vdW-DF2, 0.49 (43%) in r²SCAN+rVV10, 0.33 (29%) in optB88-vdW and 0.29 (25%) in RPBE. In rev-vdW-DF2, all of them were too strong. RPBE's error is mostly that of NH₃ and two alkanes, which it binds too weakly or not at all. In rev-vdW-DF2, 7 differences between them of over 0.2 eV (0.61 on average) were 25% off, and 100% had the right sign. So rev-vdW-DF2 missed our pass mark (0.2 eV and 25%, with differences under 50% off and 85% right in sign). Trends between faces are barely tested. No measured case had a halogen, a precursor or a large ligand, or was on Mo or a compound.", "A random 75 early fragments were searched again, about three times as hard and from another seed. In rev-vdW-DF2 that found a state over 0.1 eV lower (3% of a mean formation energy) in 6 of them, by at most 0.8 eV. The larger ones among them had had about 50 to 65 starts on PET-MAD, where later ones have 112."], "first_starts_that_became_something_else_on_PET-MAD": {"SiCl* + Cl*": 33, "2 Cl* + Si*": 10}, "adsorption_energy_eV": {"reaction": "SiCl2(g) → SiCl2*", "rev-vdW-DF2": -3.41, "r²SCAN+rVV10": -4.01, "optB88-vdW": -3.34, "RPBE": -2.53, "range": "1.48 eV, 45% of their mean size (0.67 eV without RPBE)", "signs": "agree"}, "formation_energy_eV": {"reaction": "2 HCl(g) + SiH4(g) → SiCl2* + 3 H2(g)", "rev-vdW-DF2": -3.61, "r²SCAN+rVV10": -3.92, "optB88-vdW": -3.59, "RPBE": -2.61, "range": "1.31 eV, 38% of their mean size (0.33 eV without RPBE)", "signs": "agree"}, "desorption": {"about": "Whole, by detailed balance with an ideal gas, assuming that every collision sticks with no barrier, on 15 sites a nm². It may react sooner. The adsorbate's atoms vibrate harmonically on a rigid slab, with imaginary modes and those under 50 cm⁻¹ raised to that, which understates the entropy of what is loosely bound.", "°C": [200, 300, 400], "rev-vdW-DF2_zero_point_change_on_adsorbing_eV": 0.04, "free_energy_of_adsorption_at_10_Pa_eV": {"rev-vdW-DF2": [-2.11, -1.85, -1.6], "r²SCAN+rVV10": [-2.7, -2.44, -2.19], "optB88-vdW": [-2.04, -1.78, -1.53], "RPBE": [-1.22, -0.96, -0.71]}, "log10_rate_constant_per_s": {"rev-vdW-DF2": [-18.5, -12.4, -8.1], "r²SCAN+rVV10": [-24.8, -17.6, -12.5], "optB88-vdW": [-17.8, -11.8, -7.6], "RPBE": [-9.1, -4.6, -1.5], "range": [15.7, 13.0, 11.0], "range_without_RPBE": [7.0, 5.8, 4.9]}}, "in_rev-vdW-DF2": {"bonded": "Cl to 1 Rh; Si to 3 Rh", "bonds_to_the_slab_Å": {"Cl1–Rh(s)": [2.51], "Si2–Rh(s)": [2.28, 2.28, 2.84]}, "own_bonds_Å": {"Cl1–Si2": 2.19, "Si2–Cl3": 2.06}, "bader_charge_e": 0.47, "bader_charges_e": {"Cl1": -0.61, "Si2": 1.79, "Cl3": -0.71}, "work_function_eV": {"clean": 5.43, "with_it": 5.47}, "d_band_centre_of_the_bonded_atoms_when_clean_eV": -1.77, "largest_move_of_a_slab_atom_Å": 0.09, "wavenumbers_cm-1": "48 55 74 95 161 238 246 372 556", "poses_and_their_eV_above_it_on_the_structures_mesh": [["Cl to 1 Rh; Si to 3 Rh", 0.0], ["Si to 3 Rh; Cl to 1 Rh", 0.03], ["Cl to 1 Rh; Si to 3 Rh", 0.03]], "structure_Å": "Cl1 0.00 0.00 2.59; Si2 1.80 1.01 1.85; Cl3 2.74 1.55 3.60; Rh(s) -0.13 -0.10 0.09; Rh(s) 1.23 2.31 0.06; Rh(s) 2.65 -0.13 0.06"}, "run_times": ["a search for a fragment's poses with the learned potential PET-MAD (67 atoms): 305 s on 16 vCPUs (AMD EPYC).", "relaxations with a learned potential, and not DFT (67 atoms): 12 s on one shared H100.", "rev-vdW-DF2 relaxation of a slab, 6 runs (64 to 67 atoms): 27 to 108 s each on 16 vCPUs (AMD EPYC, Intel Xeon).", "rev-vdW-DF2 single point on a slab, with a search for lower electronic states, 3 runs (64 to 67 atoms): 21 to 848 s each on 16 vCPUs (AMD EPYC, Intel Xeon).", "r²SCAN+rVV10 single point on a slab, with a search for lower electronic states, 2 runs (64 to 67 atoms): 103 to 330 s each on 16 vCPUs (AMD EPYC, Intel Xeon).", "optB88-vdW single point on a slab, with a search for lower electronic states, 2 runs (64 to 67 atoms): 39 to 43 s each on 16 vCPUs (AMD EPYC).", "RPBE single point on a slab, with a search for lower electronic states, 2 runs (64 to 67 atoms): 26 to 33 s each on 16 vCPUs (AMD EPYC).", "rev-vdW-DF2 force constants of an adsorbate by finite differences in the DFT code (67 atoms): 267 s on 16 vCPUs (AMD EPYC)."]}